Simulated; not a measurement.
{"formula": "NbPt5Zn4", "space_group": "P4/mmm", "property": "electric field gradients and quadrupole couplings", "method": {"name": "r²SCAN", "program": "dft", "known_error": "These runs use's own PAW data, which differ from the ground state's."}, "notes": ["The gradients are for atoms at rest. Vzz is the tensor's principal value of largest size. A coupling is the size of eQVzz/h, for the isotope's tabulated quadrupole moment Q (Stone, IAEA, INDC(NDS)-0833, 2021). A site's number counts its element's sites in the structure's order.", "Spin–orbit coupling is left out, which can move the gradients at and beside Pt. In our tests it moved some heavy elements' by next to nothing, and Bi's in Bi₂Se₃ by over half."], "caution": "Some of these results are doubtful; see the notes after them.", "values": {"sites": {"Nb": {"Vzz_1e21_V_per_m2": null}, "Pt1": {"Vzz_1e21_V_per_m2": 18.8, "asymmetry": 0.0, "Vzz_axis": "along c"}, "Pt2": {"Vzz_1e21_V_per_m2": 4.19, "asymmetry": 0.0, "Vzz_axis": "along c"}, "Pt3": {"Vzz_1e21_V_per_m2": 15.4, "asymmetry": 0.0, "Vzz_axis": "along c"}, "Zn1": {"Vzz_1e21_V_per_m2": -1.26, "asymmetry": 0.0, "isotope": "67Zn", "quadrupole_coupling_size_MHz": 3.71, "highest_NQR_line_MHz": 1.11}, "Zn2": {"Vzz_1e21_V_per_m2": -2.15, "asymmetry": 0.0, "isotope": "67Zn", "quadrupole_coupling_size_MHz": 6.34, "highest_NQR_line_MHz": 1.9}}}, "structure": {"cell": {"a": 2.852, "c": 17.905}, "sites": [["Nb", "1a", 0, 0, 0], ["Pt", "1d", 0.5, 0.5, 0.5], ["Pt", "2h", 0.5, 0.5, 0.1096], ["Pt", "2h", 0.5, 0.5, 0.3056], ["Zn", "2g", 0, 0, 0.2096], ["Zn", "2g", 0, 0, 0.4029]], "relaxed_in": "r²SCAN", "starting_structure": "a calculated one from the Alexandria database"}, "ground_state": {"method": "r²SCAN", "program": "dft", "energy_above_hull_meV_per_atom": 9, "magnetic_order": "none"}, "notes_on_the_results": {"notes": ["In 10²¹ V/m², Vzz comes out as +0.04 (asymmetry 0.00) at Nb. That isn't given as a value, since it changes much with the k-points.", "By Löwdin's projections in the DFT code, Pt1's d orbitals hold 9.32 electrons, and dxy + dx²−y² − (dxz + dyz)/2 − dz² is −0.07, with z along the axis of Vzz; Pt2's d orbitals hold 9.05 electrons, and dxy + dx²−y² − (dxz + dyz)/2 − dz² is −0.04, with z along the axis of Vzz; Pt3's d orbitals hold 9.32 electrons, and dxy + dx²−y² − (dxz + dyz)/2 − dz² is −0.07, with z along the axis of Vzz. These counts move charge from anions to cations, so they compare only between sites with like neighbours, and to about 0.03 electron. A positive imbalance makes Vzz more positive, but uneven p orbitals, which aren't counted, often outweigh it.", "The gradient at Pt1, Pt2 and Pt3 is what is left of large parts that cancel.", "At Zn1 and Zn2, a coarser mesh of k-points may change the gradient by up to a quarter, or by 0.04 × 10²¹ V/m² where it is small.", "We haven't compared a gradient at Pt1, Pt2 and Pt3 with measurement, so the known error doesn't cover it."]}, "run_times": {"this_property": ["r²SCAN single point with electric field gradients (10 atoms, 2,646 k-points): 2.6 min on 4 vCPUs (Intel Xeon).", "r²SCAN single point with electric field gradients on a coarser k-mesh as a check (10 atoms, 1,296 k-points): 39 s on 4 vCPUs (Intel Xeon).", "r²SCAN single point (10 atoms, 576 k-points): 29 s on 4 vCPUs (AMD EPYC).", "Together these used 15 vCPU-minutes."]}}